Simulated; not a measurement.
{"formula": "Ca2NiGe", "space_group": "R3m", "property": "orbital make-up of the electronic states", "method": {"name": "r²SCAN+rVV10, with Löwdin's projections of the states", "program": "our DFT code", "known_error": "In our tests on 61 crystals, our DFT code and VASP agreed within 0.05 eV on a centre and 1 point on a share nine times in ten, but another choice of orbitals often changes a share by 10 to 60% of itself, and typically moves a centre by 0.1 eV, or by 0.3 for an early metal's d and 0.7 for a metal's p."}, "notes": ["Our DFT code projects the states on free atoms' orbitals, made orthogonal by Löwdin's method, and our own script averages over energy, so counts and shares are approximate.", "A shell's centre is the mean energy of the middle 80% of its filled states, over all its element's atoms, and its marks are the means around their 10% and 90% points. Its count includes its share of the bonds, so a formally empty shell has one too.", "Energies are from the Fermi level, and states are counted down to −12 eV, or −17 for Ge 4s and Ge 4p. A shell may have gaps between its marks, so its centre is a mean and needn't be a level. Weight in a distant band can pull a mark far out, and the centre too.", "Densities of states are of both spins, and are converged to about 5%, except beside narrow peaks and in dips. Those at the Fermi level are averaged over about 0.1 eV, so beside a steep edge they take in its tail.", "The rest of the states lies in shells that aren't named, such as most elements' outer s, or in no orbital, as between the atoms. Most metals' empty p shells aren't projected on, so their neighbours' counts and shares take in part of that weight.", "The empty d shell of Ca is projected on for the shares, and not for the counts.", "The d shell of Ca is wide enough to take in part of the neighbours' states, so its weight at the Fermi level can be too high."], "values": {"filled_shells": {"Ni 3d": {"electrons_per_atom": 9.0, "centre_eV": -1.78, "lower_mark_eV": -2.9, "upper_mark_eV": -0.8}, "Ge 4s": {"electrons_per_atom": 1.7, "centre_eV": -8.72, "lower_mark_eV": -9.6, "upper_mark_eV": -4.6}, "Ge 4p": {"electrons_per_atom": 3.9, "centre_eV": -2.57, "lower_mark_eV": -4.3, "upper_mark_eV": -0.4}}, "states_at_the_fermi_level_per_eV_per_atom": 0.61, "mean_states_per_eV_per_atom_in_ranges_from_the_fermi_level": {"−1.5 to 0 eV": 0.76, "−0.3 to 0 eV": 0.66, "0 to 0.3 eV": 0.75, "0 to 1.5 eV": 0.64}, "shares_at_the_fermi_level_percent": {"Ca 3d": 29, "Ge 4p": 26, "Ni 3d": 22, "Ge 4s": 1, "the rest": 22}, "states_at_the_fermi_level_per_eV_per_atom_of_its_element": {"Ca 3d": 0.35, "Ni 3d": 0.55, "Ge 4s": 0.024, "Ge 4p": 0.64}}, "structure": {"cell": {"a": 4.078, "c": 22.385}, "sites": [["Ca", "3a", 0, 0, 0], ["Ca", "3a", 0, 0, 0.1696], ["Ni", "3a", 0, 0, 0.4177], ["Ge", "3a", 0, 0, 0.7516]], "relaxed_in": "r²SCAN+rVV10", "starting_structure": "a calculated one from the Alexandria database"}, "ground_state": {"method": "r²SCAN+rVV10", "program": "our DFT code", "energy_above_hull_meV_per_atom": 92, "magnetic_order": "none"}, "notes_on_the_results": {"notes": ["Within 1.5 eV of the Fermi level the density of states, per eV and atom and averaged over about 0.1 eV, is highest (1.22) at the lower end of that range. Within 1.5 eV of the Fermi level it is lowest (0.41) at +0.60 eV."]}, "run_times": {"this_property": ["Our DFT code, r²SCAN+rVV10 single point with density of states, 2 runs (4 atoms, 10×10×10 k-mesh, 19×19×19 k-mesh for the density of states): 31 s each on 16 vCPUs (AMD EPYC).", "Of these, the runs added for the analysis of the shells (methods run: r²SCAN+rVV10) used 8.3 vCPU-minutes.", "Of these, the runs added for the analysis of the Fermi level (methods run: r²SCAN+rVV10) used 8.3 vCPU-minutes.", "A calculation may also rest on runs that weren't added for it."]}}